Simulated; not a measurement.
{"property": "capture of carriers at a defect's level", "host": "monoclinic HfO₂", "formula": "HfO2", "space_group": "P2_1/c", "defect": "Mg on a site of Hf next to Sn on a site of Hf", "symbol": "Mg_Hf–Sn_Hf", "level": "(+1/0)", "series": ["Capture at the levels of Mg_Hf–Sn_Hf in monoclinic HfO₂", "Capture at the (+1/0) level of Mg_Hf in monoclinic HfO₂, alone and with a neighbouring defect", "Capture at the (+1/0) level of Sn_Hf in monoclinic HfO₂, alone and with a neighbouring defect"], "method": "Every value is calculated by DFT, and not measured, in our plane-wave PAW DFT code. Each is under its method's name: the screened hybrid HSE06; DD-r²SCAN, which is r²SCAN with a share of 1/ε∞ = 0.22 of unscreened exact exchange; the middle-range hybrid HISS; or plain r²SCAN, whose gap is too narrow. The cell has 144 sites, on r²SCAN's lattice, with one mean-value k-point and smooth cutoffs centred on 510 eV (HSE06 and HISS) and 540 eV (DD-r²SCAN and r²SCAN). Each charge's start came from a search of many sites, shapes and spins in r²SCAN and HSE06, on an earlier build. HSE06 relaxed those starts. To find two states that a downhill path joins, one charge's structure is then given the other charge and relaxed. Each method relaxed both states at those spins, and followed each along the line through the minima, with closed shells kept unpolarised. Lower electronic states were searched for at both minima's structures, and not at the other points. The points take a looser SCF tolerance than the default, which moved a test's energy by under 0.2 meV. Where the carrier leaves its orbital on the defect, the difference of the two curves is extended as a straight line. Levels have Kumagai and Oba's correction (Phys. Rev. B 89, 195205), and count from that method's own band edges. The ions beyond the cell are added, as a second vibration that a point charge displaces, to the relaxation energies, Huang–Rhys factors, light, barriers and cross-sections. Cross-sections follow Alkauskas, Yan and Van de Walle (Phys. Rev. B 90, 075202), on each method's anharmonic curves. All take HSE06's electron–phonon coupling with the bands within 26 meV of the edge, uncorrected for the cell's charge, and a point charge's Sommerfeld factor at HSE06's harmonic mean mass. That analysis is by our own code. There is no spin–orbit coupling, dispersion term, vibrational entropy or narrowing of the gap by vibrations.", "lab_check": {"result": "This kind missed most of the marks that were set before it was compared with measurements. Only its levels passed. The figures are HSE06's, mostly for Si, Ge and GaN, and no gate oxide or silicon nitride was checked.", "levels": "Passed in HSE06 and DD-r²SCAN, and missed in the other two. 55 of 57 were found, and missed by 0.13 eV on average (10% of the gap), and by up to 0.67. DD-r²SCAN's missed by 0.13, HISS's by 0.18 and r²SCAN's by 0.28. Differences within a host missed by 0.14 eV, which is 90% of their mean size, though those over 0.2 eV had the right sign in 93% of pairs. The only three in oxides (Ga₂O₃ and ZnO) were all about 0.4 eV too shallow (34 to 71% of their depth). HSE06's gaps of GaN and AlN are 8% too narrow, and the other hybrids' 5 to 16% too wide. Oxides' gaps may be further off.", "relaxation_energies": "Missed. 20 were too large by 0.17 eV on average (53% of the measured mean), as an offset and not a factor, and the other hybrids' were larger still. In GaN about 0.07 eV of that comes from how the measured ones are defined. Changes within a host were good to 28%, and those over 0.1 eV had the right sign in 96% of pairs. Ten phonon energies were 37% too low, largely as they leave out the ions beyond the cell.", "light": "Missed. All 16 energies were too low, by 0.45 eV on average (17%; DD-r²SCAN's missed by 12% and HISS's by 11%) and by up to 1.3 in ZnO, though changes over 0.2 eV within a host all had the right sign. Ten widths in GaN were within 11% on average, but their order was unreliable.", "cross_sections": "Missed badly. 30 of 44 got a value. The 16 that release under three times their relaxation energy were off by a median factor of 10, and by up to 10⁵. The other 14 were off by a median factor of about 6,000, and by up to 10¹⁰ or more, nearly all too low, as were all 7 at attractive centres.", "barriers": "Missed. The cross-sections' own had a value for only 11, which missed by 0.02 eV on average, or as much as their size. Of the 16 classical barriers on the curves, 8 were under 0.1 eV, and the rest were 0.12 to 2.3 eV. So a high barrier or a small cross-section here doesn't show that the real capture is slow."}, "known_error": "A random sample, of 69 levels of 25 defects, was repeated in HSE06 in a cell about twice as large, at one k-point. In gaps over 2 eV the levels moved by 0.3% of the gap on average, the relaxation energies by 1.5% of their mean and the barriers by 5% of theirs. In narrower gaps those were 1.3%, 7% and 27%, the last mostly in a few cases. Cross-sections typically moved under twofold, but at worst by over 10⁵ (in Ge). By the later, fuller set of those repeats, about one in nine distances between the minima, and one in seven Huang–Rhys factors, moved by 10% or more. Searching 26 crossings in all coordinates changed their barriers by about 20% of their mean, and lowered 5 by over 0.1 eV. In a small cell, VASP's HSE06 repeated 172 sums of the two relaxation energies to 0.3% of their mean in the wider gaps, and to 0.5% in the narrower. In one more it ended in another electronic state, and was 55% higher. A barrier that rests on an extended curve is rough. Searching 61 defects again, with three times the random moves, found a lower state at 7 of their 183 stable charges (4%).", "definitions": "Q is the mass-weighted distance along the straight line from the higher charge's minimum (x = 0) to the lower's (x = 1). A charge's relaxation energy is its energy at the other's structure above its own minimum. Its phonon energy is from the cell's curvature along Q about that minimum, and its Huang–Rhys factor counts the phonons in its relaxation. A barrier on the curves is the least classical energy at which the two states meet, with the carrier at its band's edge. Tunnelling or a crossing off the line can make a real activation energy far lower, and a repulsive centre's field adds to it. Marcus's is (released − λ)²/4λ, for the mean relaxation energy λ, where the two are within twofold. A capture is inverted if it releases more than the final charge's relaxation energy. Light's energies are vertical ones, between the level and that band's edge. They're given where they lie in the gap and both charges keep the carrier on the defect, and don't show that it glows. A width is at half height, for a Gaussian. It takes one vibration along the line for all those in the cell, and so is narrower than they would give wherever soft and stiff ones both take part. A cross-section is for direct capture by many phonons alone, into one final structure, and is the coefficient over √(3kT/m), with the density-of-states mass. It leaves out capture through excited or hydrogen-like states, other vibrations, Auger capture and light, so a real one can be far larger. The carrier is taken to be in its band, though many oxides trap holes by themselves. A host's atom between the sites, with an empty site beside it, has sometimes just swung aside by about 1 Å, with its bonds whole. A small v is a vacancy.", "notes_with_values_in_HSE06_unless_they_name_another_method": ["In this host HSE06 traps a hole with no defect, about 0.11 eV from its band's edge. So a defect binds one only by as much as its level is deeper than that.", "Some of these results are doubtful; see the notes after them."], "band_gap_eV": {"HSE06": 5.72, "DD-r²SCAN": 6.58, "HISS": 6.58, "r²SCAN": 4.59}, "level_above_valence_band_eV": {"HSE06": 0.64, "DD-r²SCAN": 1.12, "HISS": 1.17, "r²SCAN": 0.18}, "distance_between_the_minima_u½Å": {"HSE06": 2.77, "DD-r²SCAN": 2.92, "HISS": 3.0, "r²SCAN": 2.74}, "longest_move_of_an_atom_Å": {"HSE06": 0.2, "DD-r²SCAN": 0.2, "HISS": 0.21, "r²SCAN": 0.15}, "part_of_each_relaxation_energy_from_ions_beyond_the_cell_eV": 0.28, "states": [{"charge": 1, "net_spin_μB": 1, "structure_in_HSE06": "One Mg lies on a 7-fold site of Hf, with 7 O at 2.02 to 2.39 Å. One Sn lies on a 7-fold site of Hf, with 6 O at 2.01 to 2.22 Å. Those two atoms are 3.61 Å apart. Of the host's other atoms, these have drawn together: O–O from 2.79 to 1.44 Å.", "relaxation_is_a_rough_one_from_an_extended_curve_in": "HSE06, DD-r²SCAN, HISS and r²SCAN", "relaxation_energy_eV": {"HSE06": 0.97, "DD-r²SCAN": 1.24, "HISS": 1.5, "r²SCAN": 0.73}, "phonon_energy_meV": {"HSE06": 31, "DD-r²SCAN": 33, "HISS": 34, "r²SCAN": 24}, "Huang_Rhys_factor": {"HSE06": 25.0, "DD-r²SCAN": 33.0, "HISS": 40.0, "r²SCAN": 22.0}}, {"charge": 0, "net_spin_μB": 0, "structure_in_HSE06": "One Mg lies on a 7-fold site of Hf, with 7 O at 2.03 to 2.32 Å. One Sn lies on a 7-fold site of Hf, with 6 O at 2.01 to 2.21 Å. Those two atoms are 3.65 Å apart. Of the host's other atoms, these have drawn together: O–O from 2.79 to 1.45 Å.", "relaxation_energy_eV": {"HSE06": 1.46, "DD-r²SCAN": 1.57, "HISS": 1.66, "r²SCAN": 1.12}, "phonon_energy_meV": {"HSE06": 38, "DD-r²SCAN": 38, "HISS": 38, "r²SCAN": 30}, "Huang_Rhys_factor": {"HSE06": 35.0, "DD-r²SCAN": 38.0, "HISS": 40.0, "r²SCAN": 31.0}}], "electron_capture": {"reaction": "Mg_Hf–Sn_Hf(+1) + e⁻ → Mg_Hf–Sn_Hf(0)", "centre": "attractive", "energy_released_eV": {"HSE06": 5.08, "DD-r²SCAN": 5.46, "HISS": 5.4, "r²SCAN": 4.4}, "barrier_on_the_curves_eV": {"HSE06": 2.17, "DD-r²SCAN": "over 2.5", "HISS": 2.36, "r²SCAN": 1.92}, "Marcus's_barrier_eV": {"HSE06": "over 2.5", "DD-r²SCAN": "over 2.5", "HISS": 2.31, "r²SCAN": "over 2.5"}, "emitted_light_eV": {"HSE06": 3.62, "DD-r²SCAN": 3.89, "HISS": 3.74, "r²SCAN": 3.28}, "its_width_at_0_K_eV": {"HSE06": 0.61, "DD-r²SCAN": 0.62, "HISS": 0.62, "r²SCAN": 0.56}, "doubts_on_the_cross_section": "In HSE06 the capture releases over three times its relaxation energy, where one vibration gives far too little, and other routes usually take over. An attractive centre often captures much faster through its hydrogen-like states.", "direct_multiphonon_cross_section_at_300_K_cm²": {"HSE06": "under 1e-24", "DD-r²SCAN": "under 1e-24", "HISS": "under 1e-24"}, "in_HSE06": {"coupling_eV_per_u½Å": 0.01, "coupling_taken_at": "Mg_Hf–Sn_Hf(+1)", "Sommerfeld_factor_at_300_K": 10.0}}, "hole_capture": {"reaction": "Mg_Hf–Sn_Hf(0) + h⁺ → Mg_Hf–Sn_Hf(+1)", "centre": "neutral", "energy_released_eV": {"HSE06": 0.64, "DD-r²SCAN": 1.12, "HISS": 1.17, "r²SCAN": 0.18}, "barrier_rests_on_an_extended_curve_in": "HSE06, DD-r²SCAN, HISS and r²SCAN", "barrier_on_the_curves_eV": {"HSE06": 0.04, "DD-r²SCAN": 0.0, "HISS": 0.02, "r²SCAN": 0.11}, "Marcus's_barrier_eV": {"HSE06": 0.07, "DD-r²SCAN": 0.01, "HISS": 0.03, "r²SCAN": 0.15}, "absorbed_light_that_frees_the_carrier_eV": {"HSE06": 2.1, "DD-r²SCAN": 2.69, "HISS": 2.83, "r²SCAN": 1.31}, "doubts_on_the_cross_section": "A value over 1.4e-14 cm² passes what s-wave scattering allows at 300 K, so it only shows that the capture is very fast.", "direct_multiphonon_cross_section_at_300_K_cm²": {"HSE06": 5.2e-14, "DD-r²SCAN": 1.7e-13, "HISS": 8.5e-14}, "its_range_among_the_hybrids_in_decades": 0.5, "in_HSE06": {"coupling_eV_per_u½Å": 0.079, "coupling_taken_at": "Mg_Hf–Sn_Hf(+1)", "Sommerfeld_factor_at_300_K": 1.0, "coefficient_at_300_K_cm³_per_s": 3.4e-07, "cross_section_cm²": {"150 K": 6.2e-14, "450 K": 4.8e-14}, "its_activation_energy_near_300_K_eV": 0.0}}, "agreement_between_methods": {"the_level_lies": {"in the gap's lower half": "HSE06, DD-r²SCAN, HISS and r²SCAN"}, "the_lower_barrier_on_the_curves_is": {"the hole's": "HSE06, DD-r²SCAN, HISS and r²SCAN"}, "the_electron's_capture_is": {"inverted": "HSE06, DD-r²SCAN, HISS and r²SCAN"}, "the_hole's_capture_is": {"not inverted": "HSE06, DD-r²SCAN, HISS and r²SCAN"}, "range_of_λ_among_the_hybrids_as_percent_of_its_mean": 26}, "atoms_in_HSE06": {"orbital_that_takes_the_carrier": "By Löwdin's projections at x = 0.5 and one k-point, which can make like atoms differ, it has 53% on O7 (mostly p), 14% on O5 (mostly p) and 7% on O13 (mostly p), and 5% on the half of the atoms that is furthest from the defect.", "bonds_and_near_distances_that_change_most_Å_from_+1_to_0": ["Hf3–O7 2.192 → 1.987", "O9–Mg1 2.139 → 2.290", "Hf1–O5 3.121 → 2.978", "Hf2–O7 2.196 → 2.054", "O16–Hf3 2.148 → 2.280", "O6–Mg1 2.194 → 2.319"], "columns": "atom | place at x = 0, in Å from the defect's middle | move to x = 1, in Å | moments at x = 0 and 1, in μB | Bader charges likewise", "nearest_atoms": ["Mg1 | -0.30 -1.19 1.33 | 0.17 -0.07 0.02 | 0.01 0.00 | 1.77 1.77", "Sn1 | 0.30 1.19 -1.33 | 0.00 0.00 0.00 | 0.00 0.00 | 2.58 2.58", "O1 | 2.01 2.10 -0.80 | 0.00 -0.01 0.00 | 0.00 0.00 | -1.34 -1.34", "O2 | -0.80 -2.54 -0.08 | 0.03 0.00 0.00 | 0.00 0.00 | -1.44 -1.44", "O3 | -0.31 2.59 -2.66 | 0.00 0.01 0.00 | 0.00 0.00 | -1.38 -1.38", "O4 | 1.50 -0.35 -1.90 | 0.00 -0.01 0.00 | 0.00 0.00 | -1.35 -1.35", "O5 | 1.12 0.26 1.51 | -0.09 0.17 0.04 | 0.11 0.00 | -0.71 -0.76", "O6 | -1.07 0.08 -0.29 | 0.00 0.00 -0.01 | 0.00 0.00 | -1.40 -1.39", "O7 | 1.52 -2.15 1.72 | 0.14 -0.02 -0.01 | 0.73 0.00 | -0.91 -1.39", "O8 | -1.21 -2.61 2.59 | 0.01 0.00 0.01 | 0.01 0.00 | -1.43 -1.44", "O9 | -1.62 0.10 2.42 | -0.01 0.00 0.01 | 0.00 0.00 | -1.45 -1.43", "O10 | -0.70 2.69 -0.05 | 0.01 0.00 0.00 | 0.00 0.00 | -1.39 -1.39", "O11 | -0.79 0.08 -2.92 | 0.00 0.00 -0.01 | 0.00 0.00 | -1.39 -1.40", "O12 | 1.00 0.03 2.93 | -0.04 -0.04 0.01 | 0.01 0.00 | -0.76 -0.79", "Hf1 | -0.56 1.19 3.97 | 0.01 -0.01 -0.01 | 0.00 0.00 | 2.78 2.78", "Hf2 | 2.48 -1.45 3.57 | -0.03 -0.06 -0.07 | 0.00 0.00 | 2.76 2.76", "O13 | 1.17 -2.85 4.22 | -0.02 0.01 0.09 | 0.06 0.00 | -1.34 -1.37", "O14 | 1.64 3.04 1.69 | 0.04 0.07 -0.03 | 0.01 0.00 | -1.35 -1.35", "Hf3 | 2.86 -3.68 0.91 | -0.06 0.07 0.04 | 0.01 0.00 | 2.77 2.75", "O15 | 1.15 2.31 4.33 | 0.02 -0.02 -0.03 | 0.00 0.00 | -1.35 -1.36", "O16 | 3.90 -5.15 -0.27 | 0.02 -0.03 -0.01 | 0.00 0.00 | -1.41 -1.41"]}, "curves_in_HSE06": {"columns": "x | Q in u½Å | the cell's energy in eV above its own minimum, of Mg_Hf–Sn_Hf(+1) | of Mg_Hf–Sn_Hf(0). Brackets mark a point that the curve leaves out, as one charge's electrons are changing their state there or before it, and a dash one that wasn't obtained.", "points": ["-1.63 | -4.52 | 2.607 | 7.251", "-1.21 | -3.34 | 1.405 | 5.238", "-0.80 | -2.21 | 0.606 | 3.570", "-0.40 | -1.12 | 0.152 | 2.238", "0.00 | 0.00 | 0.000 | 1.176", "0.25 | 0.69 | 0.054 | 0.677", "0.50 | 1.39 | 0.206 | 0.309", "0.75 | 2.08 | 0.410 | 0.079", "1.00 | 2.77 | (0.573) | 0.000", "1.33 | 3.70 | (0.790) | 0.153", "1.66 | 4.60 | (1.242) | 0.617", "1.98 | 5.48 | – | 1.419", "2.30 | 6.37 | – | 2.622"]}, "repeats": {"HSE06_in_96_sites_at_one_k_point": {"note": "An atom ended 0.3 Å from its start. A relaxation energy is a rough one, from an extended curve.", "level_above_valence_band_eV": 0.66, "distance_u½Å": 2.75, "relaxation_energies_eV": [1.0, 1.46], "barriers_eV": {"electron": 2.12, "hole": 0.04}}, "HSE06_in_288_sites_at_one_k_point": {"note": "A relaxation energy is a rough one, from an extended curve.", "level_above_valence_band_eV": 0.62, "distance_u½Å": 2.88, "relaxation_energies_eV": [0.96, 1.46], "barriers_eV": {"electron": 2.16, "hole": 0.04}, "cross_sections_at_300_K_cm²": {"electron": "under 1e-24", "hole": 5.6e-14}}}, "host_crystal": {"primitive_cell_Å": ["5.1136 0.0000 -0.0068", "0.0000 5.1816 0.0000", "-0.8647 0.0000 5.2237"], "supercell_matrix": [[-1, 2, -1], [1, 2, 1], [2, -1, -1]], "nearest_image_Å": 12.4, "means_over_directions_in_r²SCAN": {"optical_permittivity": 4.55, "static_permittivity": 17.6, "mean_longitudinal_optical_phonon_meV": 83}, "masses_of_one_band_and_valley_in_HSE06": {"electron": {"density_of_states": 1.6, "harmonic_mean": 1.3}, "hole": {"density_of_states": 3.1, "harmonic_mean": 2.7}}}, "notes_on_the_results": {"notes_with_values_in_HSE06_unless_they_name_another_method": ["The search for starts, in HSE06 or r²SCAN, met a state well under its own lowest Mg_Hf–Sn_Hf(+1), at this charge or another, in which the host had rearranged further or another defect had formed. That state wasn't taken as a start.", "In r²SCAN an atom ended over 0.25 Å from its start, so the values are for another structure than HSE06's."]}, "run_times": ["HSE06 relaxation and search for lower electronic states in our DFT code, 3 runs (144 atoms): 31 to 44 s each on one H100.", "HSE06 in our DFT code: both charges' relaxations, the points of both curves, and the searches for lower electronic states, 3 runs (96 to 288 atoms): 145 to 848 s each on one H100.", "HSE06 relaxation of the perfect supercell, and band edges in the primitive cell, in our DFT code, 3 runs (96 to 288 atoms): 12 to 42 s each on one H200.", "HSE06 electron–phonon couplings with the band edges in our DFT code, 2 runs (144 to 288 atoms): 162 to 737 s each on one H100.", "DD-r²SCAN in our DFT code: both charges' relaxations, the points of both curves, and the searches for lower electronic states (144 atoms): 294 s on one H100.", "DD-r²SCAN relaxation of the perfect supercell, and band edges in the primitive cell, in our DFT code (144 atoms): 17 s on one H200.", "HISS in our DFT code: both charges' relaxations, the points of both curves, and the searches for lower electronic states (144 atoms): 306 s on one H100.", "HISS relaxation of the perfect supercell, and band edges in the primitive cell, in our DFT code (144 atoms): 49 s on one H200.", "r²SCAN in our DFT code: both charges' relaxations, the points of both curves, and the searches for lower electronic states (144 atoms): 1,368 s on 32 vCPUs (AMD EPYC 9755).", "r²SCAN relaxation of the perfect supercell, and band edges in the primitive cell, in our DFT code (144 atoms): 20 s on 32 vCPUs (AMD EPYC).", "HSE06 search for the two states' crossing in all coordinates, in our DFT code (144 atoms): 1,345 s on one H100."]}